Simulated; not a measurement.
{"formula": "Sc6Zr2N", "space_group": "C2/c", "property": "surface energy and work function", "of": {"face": "(1 1 0)", "terminations": ["half a plane of Sc, with Sc at 0.14 Å and Sc at 1.08 Å beneath it as cut", "half a plane of Sc, with Sc2N at 0.94 Å beneath it as cut"]}, "method": {"name": "r²SCAN on a slab", "program": "dft", "known_error": "In our r²SCAN tests on four faces of Fe and Ni, work functions were 0.25 to 1.0 eV too low, and Fe's mean surface energy matched measurement; other magnets' are untested."}, "notes": ["Those differ slightly, which adds to the error of any difference between the runs, and can by itself fail a check.", "The slab was started in the crystal's magnetic order, and no other was tried at the face.", "The surface stress is rough: in our test on one face of a metal, it went from 0.8 to 1.9 N/m with the mesh and the thickness.", "The cut leaves half of one plane on each side, and a face that ends in a whole plane can have very different values.", "The slab's two sides differ, so its energy and stress are their means, and any pair of numbers is in the order of the terminations.", "The slab is bare and stoichiometric. A learned potential (PET-OMat) chose its cut and starting positions, from which r²SCAN relaxed it, with its middle held. A reconstruction may have been missed, and no other thickness was tried."], "caution": "The crystal's structure or ground state is in some doubt; see the notes after the results.", "values": {"mean_surface_energy_J_per_m2": 1.5, "work_function_eV": [3.04, 2.95], "mean_tensile_surface_stress_averaged_over_directions_N_per_m": 1.0, "outer_atoms_move_out_from_slab_middle_A": [{"Sc": -0.19}, {"Sc": -0.18}]}, "structure": {"cell": {"a": 10.59, "b": 13.052, "c": 5.646, "beta": 90.36}, "sites": [["Sc", "8f", 0.1194, 0.0566, 0.4278], ["Sc", "8f", 0.1241, 0.1835, 0.9138], ["Sc", "8f", 0.1222, 0.3156, 0.4111], ["Zr", "8f", 0.1177, 0.4386, 0.9101], ["N", "4e", 0, 0.9372, 0.25]], "relaxed_in": "r²SCAN", "starting_structure": "a calculated one from the Alexandria database", "slab": {"atoms": 72, "thickness_A": 16.4, "surface_cell": {"a": 8.4, "b": 11.29, "gamma": 90.2}}}, "ground_state": {"method": "r²SCAN", "program": "dft", "energy_above_hull_meV_per_atom": 57, "magnetic_order": "ferromagnetic"}, "notes_on_the_results": {"notes": ["The cut breaks 31.6 Sc–Sc (3.05 to 3.38 Å), 10.5 Sc–Zr (3.31 to 3.39 Å) and 4.2 Sc–N (2.22 to 2.25 Å) bonds per nm², for the two new faces together.", "Another cut of this face gives 1.51 J/m², as the mean of its two sides.", "The remaining notes are on the crystal's structure and ground state.", "DFT often gives a metal weak moments that the real one lacks, so this one's may not be real."]}, "run_times": {"this_property": ["The learned potential PET-OMat, first guess at the structure, which DFT may not use (18 atoms): 9 s on 4 vCPUs (Intel Xeon).", "The learned potential PET-OMat, screening and relaxations of candidate slabs, 4 runs: from 54 s (at most 96 atoms, 1 face) to 9.7 min (at most 96 atoms, 16 faces) on 16 vCPUs (AMD EPYC), summing to 14 min.", "r²SCAN relaxation in a fixed cell (36 atoms, 28 k-points, spin-polarised, cell with vacuum, 6 steps): 3.2 min on 16 vCPUs (AMD EPYC).", "r²SCAN single point (36 atoms, 60 k-points, spin-polarised, cell with vacuum): 2.4 min on 16 vCPUs (AMD EPYC).", "r²SCAN single point (18 atoms, 600 k-points, spin-polarised): 10 s on one H100 GPU.", "r²SCAN relaxation in a fixed cell, 2 runs (36 atoms, spin-polarised, cell with vacuum): 2.2 min (21 k-points, 5 steps) and 15 min (35 k-points, 6 steps) on 16 vCPUs (AMD EPYC).", "r²SCAN single point, 6 runs (spin-polarised): from 2.8 min (36 atoms, 50 k-points, cell with vacuum) to 20 min (72 atoms, 35 k-points, cell with vacuum) on 16 vCPUs (AMD EPYC), summing to 44 min.", "r²SCAN relaxation in a fixed cell (72 atoms, 20 k-points, spin-polarised, cell with vacuum, 7 steps): 6.5 h on 16 vCPUs (AMD EPYC).", "Together these used 125 vCPU-hours and 10 s of an H100.", "These runs were for 4 cuts of its faces together."]}}